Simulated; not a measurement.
{"material": "amorphous SiO₂/largely crystalline HfO₂ with an oxide layer of 75% Ti and 25% Mo", "family": "dipole layers between amorphous silica and largely crystalline hafnia", "design": {"dopant": "Ti", "codopant": "Mo", "share": 25}, "added_cations_1e14_per_cm2": {"Mo": 1.81, "Ti": 5.44}, "method": "Learned potentials made this structure. NEP89 quenched the two films, and PET-MAD relaxed them, and then, with every mass set to 25 u, melted the middle of the stack at 5000 K, held it at 3200 K for 4.5 ps, cooled it to 1400 K in 9 ps and then to 100 K, and relaxed it. r²SCAN at 500 eV (PAW, Γ point, dipole correction) then relaxed it for up to 12 steps, towards 0.12 eV/Å. Atoms tagged 0 stayed where the potentials put them, and those tagged 2 moved as one body. The undoped stacks' and crystalline oxides' values were calculated beforehand in the DFT code, with the same PAW files. A threshold shift is the vacuum step of a blank, which is the same stack with a layer of HfO₂, less this stack's.", "check_against_measurements": "This method missed its check: for six elements, differences between mean shifts were 0.32 V off, where 0.25 was allowed and predicting no change gives 0.44. That supports a large change's direction, and not its size. The other quantities are unchecked. No measured shift was compared for Mo. Measured with Ti alone, in other stacks: about +0.25 V for 1 nm of its oxide (Maeng et al., Applied Physics Letters 96, 082905, 2010).", "limits": "There is no silicon channel, gate metal or fixed charge, and the layer was put at the interface by hand. The potentials have no explicit long-range electrostatics. PET-MAD's energies favour large dipoles more than r²SCAN's do, so it probably exaggerates differences between layers. The slab's free faces can set its gap. The melt's height is fixed by an assumed volume for each oxide, which the added thickness mostly repeats.", "note": "This is one small glass. Its step scatters from glass to glass by 0.6 to 1.2 V, depending on the layer, so only the mean of many is a prediction. A state's shares are as the DFT code divides it among the atoms, and another division would give other shares.", "zero_of_the_shifts": "The blank only adds HfO₂ to HfO₂, which should shift nothing, yet its vacuum step lies 0.26 ± 0.05 V from that of the stack with no layer, for an unknown cause. So the zero of these shifts is unsure by about that much, and those from the blank were mostly more negative than the measured ones. This layer's mean shift is negative from the blank and positive from the stack with no layer, so the calculation doesn't show which way it moves a threshold.", "threshold_shift_of_all_cells_V": {"mean": -0.128, "standard_error": 0.061, "cells": 125, "mean_from_the_stack_with_no_layer": 0.131}, "r2SCAN": {"vacuum_step_hafnia_less_silica_eV": -1.123, "slab_gap_eV": 2.75, "highest_filled_state_shares": {"O": 0.9, "Si": 0.02, "Hf": 0.0, "Ti": 0.08, "Mo": 0.0}, "lowest_empty_state_shares": {"O": 0.33, "Si": 0.0, "Hf": 0.02, "Ti": 0.17, "Mo": 0.49}, "threshold_shift_V": -0.246, "largest_force_left_eV_per_angstrom": 1.544, "dopants": {"Mo": {"effective_coordination_number": 4.16, "oxygen_bond_angstrom": 1.794, "share_of_its_oxygens_on_Si": 0.11, "share_of_its_oxygens_on_Hf": 0.22}, "Ti": {"effective_coordination_number": 4.01, "oxygen_bond_angstrom": 1.838, "share_of_its_oxygens_on_Si": 0.37, "share_of_its_oxygens_on_Hf": 0.48}}, "Si_O_Si_bridges": 41, "oxygens_on_one_Si": 13, "O_O_bonds": 0}, "structure_from_the_learned_potentials": {"cell_angstrom": [10.5, 10.5, 29.0], "elements": "O O Si O O O O Si Si O O Si O O O Si O O Si Si Si O O Si O O O Si O O Si Si O O O O O Si Si O O O Si Si O O Si O O Si O O O O O O O O O Si O Si Si O O O O Si Si O O Si Hf O O O Hf Hf O O O Hf O Hf O Hf Hf O O Hf Hf O O O O Hf O O O O Hf Hf O Hf Hf O O O O O O O O O Hf Hf Hf Hf O O O O O Hf O O Hf O O O O Hf O O O Hf Hf O O O Hf O O O O O O O O O Ti Mo O O Ti O O O Ti Ti Ti O Ti O O O O O Mo O", "tags": "10001011101011000110110111110011001110110101000100010101111001010000100011221212111121222222212221121212211211221112122212211111111212221122122111111111111111111111111111", "positions_angstrom": [[8.368, 3.556, 12.668], [0.514, 7.755, 7.838], [7.578, 5.099, 5.876], [5.448, 2.96, 7.23], [9.82, 8.053, 11.36], [6.96, 9.418, 5.659], [7.478, 1.319, 10.321], [6.191, 2.992, 15.775], [2.723, 0.521, 9.327], [1.35, 4.02, 5.292], [8.054, 6.124, 11.525], [0.034, 3.964, 6.276], [1.343, 1.359, 9.353], [4.7, 2.481, 11.64], [3.249, 5.728, 5.522], [6.077, 6.374, 8.13], [7.47, 6.648, 5.302], [9.707, 6.272, 9.405], [8.457, 3.91, 14.205], [3.808, 7.034, 6.286], [3.54, 2.353, 14.783], [5.392, 5.081, 11.758], [5.039, 7.69, 5.457], [6.431, 6.273, 11.277], [9.254, 2.758, 15.014], [9.857, 2.791, 10.235], [5.211, 10.415, 12.557], [4.393, 3.984, 11.091], [6.71, 7.757, 7.563], [0.316, 5.029, 7.468], [7.721, 0.3, 9.166], [9.029, 9.438, 11.144], [4.504, 6.445, 7.66], [2.979, 3.756, 7.363], [5.128, 2.057, 15.028], [3.244, 0.333, 10.863], [6.915, 4.014, 14.776], [4.164, 3.02, 8.187], [9.533, 6.479, 11.0], [6.039, 7.601, 12.177], [4.05, 3.232, 5.039], [1.828, 5.996, 9.468], [5.555, 2.891, 5.624], [10.361, 1.345, 9.902], [9.461, 0.794, 8.47], [3.743, 1.508, 8.596], [9.966, 0.881, 6.94], [8.184, 9.363, 9.713], [0.534, 10.145, 6.628], [2.902, 4.169, 5.772], [2.411, 9.718, 8.367], [6.113, 6.538, 9.719], [6.595, 4.036, 5.112], [2.818, 4.412, 11.413], [0.008, 2.388, 6.664], [3.193, 1.447, 13.417], [10.048, 7.853, 15.954], [2.512, 6.943, 11.856], [10.125, 0.139, 10.947], [0.559, 6.25, 8.478], [9.084, 4.483, 5.71], [4.116, 1.016, 12.104], [1.488, 8.949, 7.282], [4.473, 3.921, 9.481], [8.576, 0.774, 6.13], [6.12, 1.372, 5.449], [6.996, 5.216, 7.411], [7.029, 0.372, 6.385], [1.834, 5.646, 11.06], [2.605, 8.134, 6.396], [6.599, 0.377, 8.009], [6.583, 7.89, 5.938], [1.591, 5.439, 18.601], [2.933, 6.211, 17.299], [6.438, 5.454, 23.953], [1.519, 0.206, 22.147], [4.179, 5.472, 16.061], [2.63, 8.953, 22.429], [8.076, 1.828, 20.323], [9.296, 3.704, 21.948], [10.376, 5.063, 19.672], [2.097, 8.856, 18.491], [5.646, 9.174, 20.545], [9.133, 7.02, 19.61], [3.996, 1.956, 23.917], [1.695, 1.715, 18.484], [0.043, 0.202, 23.534], [4.049, 0.206, 21.953], [9.244, 1.955, 23.908], [2.633, 1.955, 22.438], [7.88, 5.453, 22.425], [9.243, 5.458, 23.904], [6.439, 8.949, 23.953], [0.788, 10.315, 19.11], [1.187, 1.954, 23.961], [5.294, 0.2, 23.538], [4.046, 3.703, 21.954], [6.591, 9.302, 14.932], [6.824, 7.282, 19.071], [6.765, 3.701, 22.146], [4.999, 7.466, 20.014], [5.293, 7.201, 23.531], [1.186, 6.57, 14.4], [5.294, 3.702, 23.539], [7.882, 1.953, 22.43], [5.28, 5.223, 19.466], [8.741, 6.175, 17.669], [1.516, 3.704, 22.147], [5.327, 2.096, 19.652], [5.897, 10.482, 18.205], [9.293, 7.202, 21.942], [6.766, 0.202, 22.143], [0.702, 7.375, 18.892], [9.11, 5.309, 14.698], [4.001, 3.682, 19.879], [0.041, 3.703, 23.536], [6.994, 1.703, 18.534], [2.63, 5.455, 22.431], [1.186, 5.456, 23.955], [9.298, 0.207, 21.946], [1.681, 9.272, 16.556], [4.044, 7.201, 21.947], [6.438, 1.95, 23.957], [4.429, 0.136, 19.84], [0.021, 2.312, 19.668], [2.775, 5.376, 20.298], [9.532, 0.284, 19.846], [2.676, 1.508, 15.869], [7.249, 4.091, 10.015], [8.685, 0.665, 18.058], [7.911, 3.639, 18.506], [0.041, 7.203, 23.528], [8.756, 8.94, 20.144], [1.513, 7.204, 22.136], [3.996, 8.951, 23.903], [7.88, 8.952, 22.423], [6.817, 5.458, 18.166], [4.273, 9.521, 15.819], [6.764, 7.203, 22.136], [1.188, 8.95, 23.953], [5.756, 8.805, 16.973], [9.245, 8.954, 23.898], [3.994, 5.456, 23.908], [3.115, 0.272, 18.294], [8.036, 5.419, 20.317], [0.335, 1.806, 17.004], [5.784, 6.593, 16.681], [7.976, 9.845, 12.282], [0.578, 4.959, 16.896], [3.929, 6.791, 14.468], [9.89, 5.987, 16.169], [8.643, 8.834, 15.368], [2.622, 3.573, 18.36], [2.286, 9.124, 13.816], [2.71, 10.163, 15.465], [9.358, 10.489, 15.166], [5.503, 3.98, 16.92], [7.234, 1.995, 16.501], [8.09, 3.03, 10.918], [9.234, 3.675, 19.93], [9.277, 1.497, 16.302], [3.394, 3.952, 14.909], [6.49, 9.145, 13.077], [0.298, 5.604, 11.618], [2.973, 8.988, 20.347], [4.233, 8.265, 18.32], [7.803, 8.684, 16.966], [2.846, 1.894, 20.335], [2.466, 7.367, 13.642], [8.332, 7.934, 13.916]]}, "structure_after_r2SCAN": {"cell_angstrom": [10.5, 10.5, 29.0], "elements": "O O Si O O O O Si Si O O Si O O O Si O O Si Si Si O O Si O O O Si O O Si Si O O O O O Si Si O O O Si Si O O Si O O Si O O O O O O O O O Si O Si Si O O O O Si Si O O Si Hf O O O Hf Hf O O O Hf O Hf O Hf Hf O O Hf Hf O O O O Hf O O O O Hf Hf O Hf Hf O O O O O O O O O Hf Hf Hf Hf O O O O O Hf O O Hf O O O O Hf O O O Hf Hf O O O Hf O O O O O O O O O Ti Mo O O Ti O O O Ti Ti Ti O Ti O O O O O Mo O", "tags": "10001011101011000110110111110011001110110101000100010101111001010000100011221212111121222222212221121212211211221112122212211111111212221122122111111111111111111111111111", "positions_angstrom": [[7.948, 3.104, 12.887], [0.514, 7.755, 7.838], [7.578, 5.099, 5.876], [5.448, 2.96, 7.23], [9.802, 7.889, 11.314], [6.96, 9.418, 5.659], [7.498, 1.17, 10.357], [5.536, 1.899, 16.02], [2.713, 0.516, 9.305], [1.35, 4.02, 5.292], [8.034, 5.906, 11.473], [0.034, 3.964, 6.276], [1.327, 1.354, 9.348], [4.586, 2.373, 11.642], [3.249, 5.728, 5.522], [6.077, 6.374, 8.13], [7.47, 6.648, 5.302], [9.668, 6.216, 9.343], [7.738, 3.027, 14.469], [3.808, 7.034, 6.286], [2.905, 1.418, 14.9], [5.35, 4.96, 11.753], [5.039, 7.69, 5.457], [6.411, 6.118, 11.262], [8.57, 1.844, 15.207], [9.835, 2.65, 10.44], [5.163, 10.385, 12.504], [4.337, 3.873, 11.09], [6.71, 7.757, 7.563], [0.316, 5.029, 7.468], [7.739, 0.222, 9.147], [9.045, 9.286, 11.092], [4.504, 6.445, 7.66], [2.979, 3.756, 7.363], [4.371, 0.937, 15.51], [3.217, 0.214, 10.796], [6.137, 2.746, 14.79], [4.164, 3.02, 8.187], [9.496, 6.326, 10.944], [6.033, 7.458, 12.123], [4.05, 3.232, 5.039], [1.814, 6.033, 9.492], [5.555, 2.891, 5.624], [10.363, 1.258, 9.945], [9.461, 0.794, 8.47], [3.743, 1.508, 8.596], [9.966, 0.881, 6.94], [8.204, 9.268, 9.645], [0.534, 10.145, 6.628], [2.902, 4.169, 5.772], [2.411, 9.718, 8.367], [6.114, 6.444, 9.712], [6.595, 4.036, 5.112], [2.754, 4.282, 11.349], [0.008, 2.388, 6.664], [2.942, 1.182, 13.272], [9.493, 6.889, 16.269], [2.464, 6.729, 12.015], [10.167, -0.036, 10.884], [0.559, 6.25, 8.478], [9.084, 4.483, 5.71], [3.989, 0.908, 12.077], [1.488, 8.949, 7.282], [4.482, 3.892, 9.485], [8.576, 0.774, 6.13], [6.12, 1.372, 5.449], [6.996, 5.216, 7.411], [7.029, 0.372, 6.385], [1.8, 5.555, 11.058], [2.605, 8.134, 6.396], [6.599, 0.377, 8.009], [6.583, 7.89, 5.938], [0.923, 4.262, 18.788], [2.334, 5.199, 17.708], [5.729, 4.297, 24.207], [0.81, -0.951, 22.401], [3.538, 4.514, 16.346], [1.921, 7.796, 22.683], [7.374, 0.675, 20.569], [8.587, 2.548, 22.203], [9.743, 3.85, 19.914], [1.408, 7.625, 18.7], [4.878, 7.947, 20.959], [8.556, 5.89, 19.953], [3.286, 0.799, 24.172], [0.962, 0.593, 18.821], [-0.666, -0.954, 23.789], [3.34, -0.95, 22.207], [8.535, 0.799, 24.163], [1.924, 0.799, 22.692], [7.171, 4.297, 22.68], [8.534, 4.302, 24.159], [5.73, 7.792, 24.208], [0.092, 9.158, 19.19], [0.478, 0.797, 24.216], [4.585, -0.956, 23.792], [3.337, 2.546, 22.208], [6.617, 8.926, 14.673], [6.081, 6.22, 19.328], [6.056, 2.545, 22.401], [4.298, 6.24, 20.323], [4.584, 6.044, 23.786], [0.653, 6.344, 14.145], [4.585, 2.545, 23.793], [7.172, 0.796, 22.685], [4.645, 4.06, 19.795], [8.043, 5.165, 18.078], [0.807, 2.547, 22.402], [4.622, 0.967, 19.834], [5.381, 9.282, 18.721], [8.584, 6.046, 22.196], [6.057, -0.954, 22.398], [0.021, 6.209, 19.206], [8.094, 4.441, 15.222], [3.321, 2.525, 20.138], [-0.668, 2.547, 23.791], [6.335, 0.575, 18.778], [1.921, 4.299, 22.686], [0.476, 4.3, 24.21], [8.588, -0.949, 22.201], [1.461, 7.943, 16.74], [3.335, 6.044, 22.202], [5.729, 0.793, 24.212], [3.745, -1.11, 20.09], [-0.641, 1.09, 20.065], [2.108, 4.241, 20.546], [8.861, -0.858, 20.06], [1.91, 0.361, 15.642], [7.219, 3.882, 10.059], [8.071, -0.405, 18.282], [7.336, 2.508, 18.764], [-0.668, 6.046, 23.783], [8.095, 7.797, 20.378], [0.804, 6.047, 22.391], [3.287, 7.795, 24.158], [7.171, 7.796, 22.678], [6.182, 4.294, 18.5], [4.173, 8.442, 16.243], [6.055, 6.046, 22.39], [0.478, 7.794, 24.208], [5.341, 7.551, 17.534], [8.536, 7.798, 24.153], [3.285, 4.3, 24.163], [2.488, -0.785, 18.335], [7.359, 4.284, 20.57], [-0.301, 1.054, 17.354], [5.175, 5.482, 17.046], [8.018, 9.625, 12.266], [-0.072, 4.085, 17.044], [3.376, 5.813, 14.815], [9.113, 5.132, 16.548], [8.27, 8.026, 15.381], [1.944, 2.435, 18.615], [2.358, 8.564, 14.239], [2.561, 9.192, 16.188], [9.19, 9.589, 15.561], [4.99, 2.961, 17.168], [6.616, 0.939, 16.755], [8.037, 2.855, 11.04], [8.567, 2.516, 20.211], [8.712, 0.607, 16.546], [2.775, 2.973, 15.322], [6.398, 9.07, 12.906], [0.244, 5.419, 11.521], [2.169, 7.957, 20.599], [3.573, 7.252, 18.744], [7.119, 7.595, 16.783], [2.174, 0.72, 20.577], [2.249, 6.863, 13.855], [8.406, 7.276, 13.87]]}, "run_times": ["melt and quench of 2 cells with the learned potential PET-MAD, 64 runs (170 atoms): 2,052 to 5,872 s each on 4 vCPUs (AMD EPYC, Intel Xeon).", "r²SCAN relaxation, 127 runs (170 atoms): 117 to 719 s each on 16 vCPUs (AMD EPYC, Intel Xeon).", "HSE06 single point, 4 runs (170 atoms): 478 to 1,026 s each on 16 vCPUs (AMD EPYC, Intel Xeon)."]}